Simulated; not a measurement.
{"material": "amorphous SiO₂/largely crystalline HfO₂ with an oxide layer of 75% Lu and 25% Gd", "family": "dipole layers between amorphous silica and largely crystalline hafnia", "design": {"dopant": "Lu", "codopant": "Gd", "share": 25}, "added_cations_1e14_per_cm2": {"Gd": 1.81, "Lu": 5.44}, "method": "Learned potentials made this structure. NEP89 quenched the two films, and PET-MAD relaxed them, and then, with every mass set to 25 u, melted the middle of the stack at 5000 K, held it at 3200 K for 4.5 ps, cooled it to 1400 K in 9 ps and then to 100 K, and relaxed it. r²SCAN in VASP at 420 eV (PAW, Γ point, dipole correction) then relaxed it for up to 12 steps, towards 0.12 eV/Å. Atoms tagged 0 stayed where the potentials put them, and those tagged 2 moved as one body. A threshold shift is the vacuum step of a blank, which is the same stack with a layer of HfO₂, less this stack's. The learned potential is poor for open 4f shells, so it melted Y in place of Gd, and only the DFT relaxation tells the two apart. There Gd is trivalent, with its 4f electrons held in the core, so their levels are left out of the gap. Our DFT code has no PAW file of Eu, Gd or Yb with 4f in the core, so VASP calculated these cells. The undoped ones are our DFT code's.", "check_against_measurements": "This method missed its check: for six elements, differences between mean shifts were 0.32 V off, where 0.25 was allowed and predicting no change gives 0.44. That supports a large change's direction, and not its size. The other quantities are unchecked. Measured with Gd alone, in other stacks: about −0.35 V from a cap of unknown dose, though +0.11 V without the gate's silicon overlayer (Caraveo-Frescas et al., Applied Physics Letters, 2012). No measured shift was compared for Lu.", "limits": "There is no silicon channel, gate metal or fixed charge, and the layer was put at the interface by hand. The potentials have no explicit long-range electrostatics. PET-MAD's energies favour large dipoles more than r²SCAN's do, so it probably exaggerates differences between layers. The slab's free faces can set its gap. The melt's height is fixed by an assumed volume for each oxide, which the added thickness mostly repeats.", "note": "This is one small glass. Its step scatters from glass to glass by 0.6 to 1.2 V, depending on the layer, so only the mean of many is a prediction. A state's shares are of its weight inside VASP's PAW spheres, and another division would give other shares.", "zero_of_the_shifts": "The blank only adds HfO₂ to HfO₂, which should shift nothing, yet its vacuum step lies 0.26 ± 0.05 V from that of the stack with no layer, for an unknown cause. So the zero of these shifts is unsure by about that much, and those from the blank were mostly more negative than the measured ones.", "threshold_shift_of_all_cells_V": {"mean": -0.373, "standard_error": 0.072, "cells": 128, "mean_from_the_stack_with_no_layer": -0.108}, "r2SCAN": {"vacuum_step_hafnia_less_silica_eV": -1.199, "slab_gap_eV": 4.28, "highest_filled_state_shares": {"O": 0.88, "Si": 0.0, "Hf": 0.09, "Lu": 0.03, "Gd": 0.0}, "lowest_empty_state_shares": {"O": 0.14, "Si": 0.0, "Hf": 0.85, "Lu": 0.01, "Gd": 0.0}, "threshold_shift_V": 0.192, "largest_force_left_eV_per_angstrom": 0.179, "dopants": {"Gd": {"effective_coordination_number": 5.99, "oxygen_bond_angstrom": 2.339, "share_of_its_oxygens_on_Si": 0.27, "share_of_its_oxygens_on_Hf": 0.73}, "Lu": {"effective_coordination_number": 5.17, "oxygen_bond_angstrom": 2.186, "share_of_its_oxygens_on_Si": 0.37, "share_of_its_oxygens_on_Hf": 0.67}}, "Si_O_Si_bridges": 42, "oxygens_on_one_Si": 12, "O_O_bonds": 0}, "structure_from_the_learned_potentials": {"cell_angstrom": [10.5, 10.5, 29.0], "elements": "O Si O Si O O O O O O Si O Si O O O O Si O Si O O O Si O O Si O O O O Si Si Si O O Si O Si O O O O O O O Si Si Si O Si O Si Si O Si O O O O Si O Si Si O O O O O O Si O O Hf O O Hf Hf Hf Hf O Hf O O Hf O Hf Hf Hf Hf O Hf O O O Hf O O Hf Hf O O O O O O O O O O O Hf Hf O O O O O Hf O Hf Hf O Hf Hf O O O Hf O O O O O O O Hf O O O O O O O O Lu Lu O O O O O Lu O Lu O O Lu Gd O O O Lu Gd", "tags": "01110011101001001010010001100110000011100011000111010000011110111111101121121222211212222111122112211222212212121121222121121112222112111112121111111111111111111111", "positions_angstrom": [[3.092, 1.121, 7.575], [0.721, 8.723, 11.378], [5.312, 6.296, 9.703], [6.236, 9.089, 12.987], [2.183, 6.984, 5.784], [3.866, 6.94, 7.825], [1.242, 1.897, 9.748], [0.039, 7.649, 10.354], [2.714, 0.828, 11.773], [9.058, 6.115, 8.493], [3.047, 10.096, 10.739], [5.565, 9.463, 7.417], [1.804, 0.98, 8.541], [0.532, 5.06, 10.11], [3.583, 2.873, 5.761], [0.832, 9.074, 6.423], [9.17, 1.628, 10.116], [8.568, 6.41, 6.983], [2.296, 10.141, 9.317], [7.041, 9.083, 7.979], [3.903, 4.361, 8.058], [0.377, 8.299, 12.896], [1.005, 6.893, 8.096], [4.42, 4.039, 6.544], [9.868, 6.897, 6.094], [5.679, 8.107, 11.804], [5.786, 0.817, 11.008], [9.535, 0.22, 5.415], [8.294, 2.97, 8.044], [0.198, 2.191, 12.174], [4.644, 10.294, 10.472], [8.001, 0.454, 5.947], [0.483, 0.132, 6.149], [3.167, 1.306, 5.97], [6.786, 10.088, 5.209], [8.024, 4.979, 6.36], [1.882, 4.899, 11.096], [7.517, 6.439, 10.929], [7.611, 4.966, 11.638], [7.524, 7.674, 7.225], [7.779, 2.079, 5.769], [0.487, 0.898, 7.596], [6.868, 8.627, 9.533], [8.99, 5.073, 12.49], [7.997, 10.326, 7.476], [5.934, 3.531, 6.751], [3.774, 6.914, 6.18], [7.952, 2.509, 9.592], [3.354, 2.254, 12.206], [2.387, 8.754, 11.368], [7.532, 3.424, 6.692], [1.462, 5.333, 12.602], [3.947, 5.738, 8.931], [5.308, 9.598, 5.82], [4.627, 8.132, 5.469], [0.841, 7.464, 6.572], [4.285, 0.281, 5.403], [6.63, 1.513, 9.826], [6.651, 0.054, 12.192], [0.168, 10.224, 11.046], [0.095, 1.352, 10.831], [4.343, 5.45, 5.716], [10.498, 6.401, 9.293], [6.29, 7.365, 10.453], [7.653, 3.808, 10.498], [9.33, 0.114, 14.212], [2.73, 3.487, 11.385], [2.926, 5.727, 10.171], [3.44, 2.386, 13.837], [1.712, 0.873, 5.338], [4.827, 6.125, 15.909], [6.536, 4.771, 12.83], [3.708, 3.122, 21.784], [6.717, 4.841, 17.99], [9.781, 6.605, 14.796], [8.908, 8.369, 23.738], [1.167, 1.158, 18.448], [10.205, 3.118, 23.367], [2.294, 8.37, 22.266], [4.957, 3.118, 23.368], [6.428, 10.118, 21.976], [9.453, 8.623, 14.231], [4.439, 6.971, 17.253], [8.957, 6.617, 21.781], [8.867, 10.282, 19.64], [8.908, 1.371, 23.738], [10.205, 6.617, 23.366], [10.206, 10.117, 23.367], [7.542, 1.368, 22.263], [6.248, 1.268, 17.448], [2.469, 7.36, 19.052], [3.658, 3.122, 19.562], [2.206, 8.184, 15.644], [8.957, 10.117, 21.781], [3.659, 8.371, 23.742], [8.859, 3.006, 19.712], [10.201, 1.506, 19.82], [3.658, 4.875, 23.742], [2.292, 4.871, 22.267], [4.414, 6.787, 19.406], [6.466, 6.619, 18.925], [0.849, 4.868, 23.789], [3.658, 1.371, 23.741], [8.908, 4.87, 23.739], [1.18, 6.62, 21.978], [10.31, 7.231, 19.191], [8.958, 3.118, 21.78], [6.102, 8.367, 23.786], [10.402, 4.123, 18.972], [6.43, 3.118, 21.978], [5.052, 1.741, 19.086], [4.956, 10.117, 23.368], [9.112, 0.518, 16.113], [7.22, 1.202, 15.6], [6.101, 1.368, 23.789], [9.81, 9.08, 16.187], [1.179, 3.118, 21.979], [1.18, 10.12, 21.978], [7.543, 4.868, 22.263], [7.673, 1.364, 20.2], [2.292, 1.369, 22.267], [1.144, 5.787, 19.011], [7.93, 8.534, 20.128], [7.542, 8.369, 22.263], [8.425, 6.687, 19.549], [2.507, 4.786, 20.144], [10.466, 1.823, 16.877], [3.708, 10.119, 21.783], [4.956, 6.617, 23.367], [6.428, 6.618, 21.976], [3.708, 6.621, 21.782], [7.805, 4.775, 20.145], [4.859, 8.512, 19.971], [0.85, 8.368, 23.79], [3.596, 5.099, 15.543], [2.548, 2.838, 17.744], [3.046, 3.221, 15.767], [1.223, 3.908, 15.127], [1.075, 5.908, 17.051], [0.85, 1.367, 23.791], [8.857, 3.851, 14.952], [6.101, 4.867, 23.789], [4.883, 4.587, 18.909], [5.213, 9.829, 14.084], [5.04, 7.244, 14.806], [7.795, 5.556, 14.388], [10.373, 3.786, 13.373], [7.626, 3.011, 18.006], [5.186, 10.108, 17.405], [2.499, 1.416, 20.064], [0.025, 9.942, 18.585], [6.187, 5.211, 16.06], [4.199, 8.877, 15.917], [7.516, 8.342, 13.68], [1.051, 8.424, 17.482], [4.845, 2.207, 16.058], [5.007, 1.988, 11.924], [5.671, 1.475, 14.184], [10.039, 4.2, 16.699], [2.443, 10.169, 17.863], [8.527, 5.688, 17.682], [7.964, 0.171, 17.851], [4.062, 10.29, 19.346], [1.512, 6.344, 14.721]]}, "structure_after_r2SCAN": {"cell_angstrom": [10.5, 10.5, 29.0], "elements": "O Si O Si O O O O O O Si O Si O O O O Si O Si O O O Si O O Si O O O O Si Si Si O O Si O Si O O O O O O O Si Si Si O Si O Si Si O Si O O O O Si O Si Si O O O O O O Si O O Hf O O Hf Hf Hf Hf O Hf O O Hf O Hf Hf Hf Hf O Hf O O O Hf O O Hf Hf O O O O O O O O O O O Hf Hf O O O O O Hf O Hf Hf O Hf Hf O O O Hf O O O O O O O Hf O O O O O O O O Lu Lu O O O O O Lu O Lu O O Lu Gd O O O Lu Gd", "tags": "01110011101001001010010001100110000011100011000111010000011110111111101121121222211212222111122112211222212212121121222121121112222112111112121111111111111111111111", "positions_angstrom": [[3.092, 1.121, 7.575], [0.721, 8.672, 11.332], [5.314, 6.276, 9.68], [6.15, 9.109, 12.922], [2.183, 6.984, 5.784], [3.866, 6.94, 7.825], [1.218, 1.867, 9.746], [0.024, 7.581, 10.346], [2.728, 0.764, 11.662], [9.058, 6.115, 8.493], [3.046, 10.02, 10.642], [5.565, 9.463, 7.417], [1.804, 0.98, 8.541], [0.539, 4.97, 9.961], [3.583, 2.873, 5.761], [0.832, 9.074, 6.423], [9.144, 1.659, 10.182], [8.568, 6.41, 6.983], [2.248, 10.09, 9.248], [7.041, 9.083, 7.979], [3.903, 4.361, 8.058], [0.398, 8.221, 12.849], [1.005, 6.893, 8.096], [4.42, 4.039, 6.544], [9.868, 6.897, 6.094], [5.596, 8.108, 11.747], [5.776, 0.736, 10.85], [9.535, 0.22, 5.415], [8.294, 2.97, 8.044], [0.29, 2.121, 12.172], [4.628, 10.224, 10.317], [8.001, 0.454, 5.947], [0.483, 0.132, 6.149], [3.167, 1.306, 5.97], [6.786, 10.088, 5.209], [8.024, 4.979, 6.36], [1.873, 4.839, 10.946], [7.468, 6.434, 10.918], [7.525, 4.917, 11.529], [7.524, 7.674, 7.225], [7.779, 2.079, 5.769], [0.487, 0.898, 7.596], [6.871, 8.624, 9.527], [8.943, 4.983, 12.302], [7.997, 10.326, 7.476], [5.934, 3.531, 6.751], [3.774, 6.914, 6.18], [7.922, 2.467, 9.554], [3.346, 2.218, 12.009], [2.383, 8.693, 11.293], [7.532, 3.424, 6.692], [1.423, 5.268, 12.426], [3.947, 5.738, 8.931], [5.308, 9.598, 5.82], [4.627, 8.132, 5.469], [0.841, 7.464, 6.572], [4.285, 0.281, 5.403], [6.643, 1.414, 9.676], [6.636, 0.01, 12.045], [0.148, 10.167, 11.004], [0.083, 1.299, 10.832], [4.343, 5.45, 5.716], [10.496, 6.365, 9.262], [6.258, 7.371, 10.432], [7.479, 3.771, 10.389], [9.302, 0.039, 13.872], [2.746, 3.447, 11.172], [2.901, 5.774, 10.132], [3.441, 2.427, 13.622], [1.712, 0.873, 5.338], [4.721, 6.322, 15.583], [6.487, 4.687, 12.75], [3.665, 3.202, 21.342], [6.635, 4.93, 17.624], [9.739, 6.536, 14.612], [8.865, 8.448, 23.297], [1.161, 1.223, 18.045], [10.162, 3.197, 22.925], [2.251, 8.45, 21.824], [4.914, 3.198, 22.926], [6.386, 10.198, 21.534], [9.376, 8.579, 14.09], [4.308, 7.162, 16.933], [8.914, 6.697, 21.339], [8.862, 10.364, 19.232], [8.865, 1.45, 23.296], [10.162, 6.697, 22.924], [10.163, 10.197, 22.926], [7.499, 1.448, 21.821], [6.261, 1.374, 17.13], [2.389, 7.562, 18.862], [3.617, 3.216, 19.158], [2.078, 8.369, 15.345], [8.914, 10.197, 21.339], [3.616, 8.451, 23.3], [8.8, 3.107, 19.306], [10.156, 1.649, 19.34], [3.616, 4.954, 23.301], [2.25, 4.951, 21.825], [4.366, 6.919, 19.054], [6.392, 6.704, 18.538], [0.806, 4.948, 23.347], [3.616, 1.451, 23.299], [8.866, 4.949, 23.298], [1.137, 6.7, 21.536], [10.207, 7.367, 18.762], [8.916, 3.198, 21.338], [6.059, 8.447, 23.345], [10.309, 4.349, 18.702], [6.387, 3.197, 21.536], [5.018, 1.84, 18.734], [4.913, 10.197, 22.926], [9.086, 0.623, 15.717], [7.212, 1.292, 15.262], [6.058, 1.448, 23.348], [9.736, 9.161, 15.962], [1.136, 3.198, 21.538], [1.137, 10.2, 21.537], [7.5, 4.948, 21.821], [7.645, 1.44, 19.774], [2.249, 1.449, 21.825], [1.096, 5.962, 18.742], [7.892, 8.628, 19.705], [7.499, 8.448, 21.822], [8.354, 6.781, 19.123], [2.473, 4.871, 19.745], [10.478, 1.864, 16.485], [3.665, 10.199, 21.341], [4.913, 6.697, 22.925], [6.386, 6.697, 21.534], [3.665, 6.701, 21.341], [7.709, 4.86, 19.718], [4.864, 8.632, 19.561], [0.808, 8.448, 23.349], [3.557, 5.211, 15.264], [2.502, 2.915, 17.39], [3.052, 3.335, 15.465], [1.238, 3.987, 14.877], [1.126, 6.066, 16.803], [0.808, 1.447, 23.349], [8.828, 3.794, 14.725], [6.058, 4.947, 23.347], [4.788, 4.696, 18.473], [5.149, 9.987, 13.932], [4.764, 7.446, 14.466], [7.804, 5.506, 14.233], [10.376, 3.797, 13.193], [7.578, 3.115, 17.618], [5.188, 10.237, 17.082], [2.468, 1.486, 19.654], [0.096, 10.012, 18.338], [6.107, 5.454, 15.733], [4.028, 9.079, 15.676], [7.418, 8.354, 13.632], [1.02, 8.519, 17.187], [4.897, 2.385, 15.79], [4.991, 1.955, 11.7], [5.671, 1.624, 13.933], [10.068, 4.35, 16.416], [2.472, 10.264, 17.409], [8.423, 5.794, 17.258], [7.994, 0.271, 17.458], [4.035, 10.392, 18.958], [1.531, 6.479, 14.411]]}, "run_times": ["melt and quench of 2 cells with the learned potential PET-MAD, 64 runs (164 atoms): 4,223 to 5,994 s each on 4 vCPUs (AMD EPYC).", "r²SCAN relaxation in VASP, 128 runs (164 atoms): 2,207 to 19,687 s each on 16 vCPUs (AMD EPYC, Intel Xeon).", "HSE06 single point in VASP, 4 runs (164 atoms): 1,446 to 2,193 s each on 16 vCPUs (AMD EPYC)."]}